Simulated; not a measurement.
{"formula": "Ba2AlAmO5", "space_group": "P2_1", "property": "magnetic ordering temperature, exchange couplings and magnons", "method": {"name": "r²SCAN fit to collinear orders' energies, with a classical Monte Carlo", "program": "The DFT code and UppASD 6.0.2", "known_error": "Our tests had too few crystals with such spins to give its error."}, "notes": ["These values belong to the calculated collinear order, which may well not be the real one, and another order would have others.", "The couplings are from the energies of collinear orders, with the relaxed crystal held. 17 runs were made, in cells of up to 36 atoms. The k-meshes have 32 to 64 points.", "The Curie–Weiss temperature is much rougher than an ordering temperature, and can have the wrong sign where couplings compete.", "With the same couplings, quantum spins S would have mean-field and Curie–Weiss temperatures (S + 1)/S times as large as these classical ones.", "The remaining notes are on the crystal's structure and ground state.", "Nearly all the compounds of Am from which the hull is built are copies of like elements' compounds, so a missing competing phase is likelier than usual.", "A partly filled 5f shell has several states in r²SCAN, and a calculation can end in one that is up to 0.1 eV per atom above the lowest, with another gap and another ranking of the magnetic orders. In our tests against measurement, r²SCAN bound trivalent americium too weakly, by about 0.8 eV for each Am atom, and tetravalent by 0.4. So it can make americium divalent where it really isn't.", "The ground state's moments on americium are the spins alone, without the orbital moments that spin–orbit coupling brings. In trivalent americium, the usual kind, the orbital moment cancels the spin, so americium may really have no moment.", "r²SCAN puts the filled 5f levels of americium too high and the empty ones too low, so the real gap may be much wider than r²SCAN's, as it was by 1.5 to 2 eV in our tests of three dioxides.", "The ground state's two gaps alone don't show whether spin–orbit coupling has inverted the bands.", "With spin–orbit coupling a gap in r²SCAN is usually too narrow, unless the bands are inverted, so it needn't be nearer the real one than the gap without.", "r²SCAN can choose the wrong magnetic order, or give one to a crystal that really has none."], "caution": "Some of these results are doubtful; see the notes after them.", "structure": {"cell": {"a": 7.31, "b": 6.094, "c": 7.503, "beta": 117.1}, "sites": [["Ba", "2a", 0.1296, -0.0017, 0.3958], ["Ba", "2a", 0.3104, 0.5, 0.1369], ["Al", "2a", 0.1653, 0.9895, 0.8399], ["Am", "2a", 0.4021, 0.4992, 0.6618], ["O", "2a", 0.0952, 0.5139, 0.3425], ["O", "2a", 0.2119, 0.0105, 0.091], ["O", "2a", 0.2445, 0.7295, 0.7926], ["O", "2a", 0.298, 0.1968, 0.7812], ["O", "2a", 0.4957, 0.7702, 0.504]], "relaxed_in": "r²SCAN", "starting_structure": "a guess, made by putting other elements into another crystal's structure, with its cell estimated from like compounds, by learned potentials and a fit to DFT's volumes"}, "values": {"curie_temperature_K": null}, "ground_state": {"method": "r²SCAN", "program": "dft", "energy_above_hull_meV_per_atom": 3, "magnetic_order": "ferromagnetic", "kind_of_order_is_decided_in_this_method": false}, "notes_on_the_results": {"notes": ["Because of the f moments of Am, none of the figures below is given as a value.", "They are fitted to E = −Σ J e·e over pairs of unit vectors, so a positive J favours parallel spins. There are 7 couplings, out to 7.7 Å, which take in those of longer bonds. Of the couplings, 1 is too small to tell from none, and taken as none. The fit misses the energies by 0.02 meV per spin, where those energies span 51 meV per spin. The spins are Am 6.0 μB, by the orders' net moments. Spin–orbit coupling is left out, and the functional describes the f moments of Am badly, so what follows may be far from the truth.", "The chief couplings in meV, each with the first atom's number of such neighbours: Am–Am +25.1 (2 at 4.52 Å), +0.12 (2 at 5.52 Å), +0.31 (2 at 6.06 Å), +2.7 (2 at 6.09 Å), +0.02 (2 at 7.50 Å), +0.05 (2 at 7.73 Å).", "All of one atom's couplings add up to: Am +56.5 meV.", "In the model this order is stable against every small turn, so no spiral, canting or other order lies lower.", "In a classical Monte Carlo (UppASD) it orders at 45 K, against 219 K in mean field. Its couplings of over a twentieth of the strongest join the spins only into chains. The Monte Carlo's figure then rests on what little holds the order together, and on the shape of the sample that was simulated, so it isn't given as a value. Whether and where the real crystal orders would also depend on quantum fluctuations and on the anisotropy, which is left out. The Curie–Weiss temperature is +219 K for these classical spins.", "Magnons, by UppASD's linear spin-wave theory without anisotropy: their band is 34 meV wide, and the stiffness D of ħω = Dq² is 12 meV Å², the geometric mean of three principal values that run from 2.7 to 110. That is an exchange stiffness A of 0.20 pJ/m.", "The remaining notes are on the crystal's structure and ground state.", "The magnetic order is undecided, since the lowest states are too close to rank with confidence."]}, "run_times": {"this_property": ["r²SCAN single point, 17 runs (spin-polarised): from 33 s to 2.3 min (both of those: 36 atoms, 36 k-points) on 16 vCPUs, summing to 25 min.", "UppASD, classical Heisenberg Monte Carlo temperature scan with the model's ground state and spin waves (2 spins and 12 couplings per cell, supercells of some thousands of spins): 28 s on 16 vCPUs (AMD EPYC).", "Together these used 6.7 vCPU-hours."]}}